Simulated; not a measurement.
{"series": "Core levels of ammonia and the primary amines, RNH2, as free molecules", "what_changes": "the group R", "about": "These values are gathered from the members' own records, and the series may have further members that aren't given here. A pair of members is compared in the methods that have both. The methods disagree on it if two put it in opposite orders, each by more than any stated margin, and it's otherwise too close to tell if one is within that margin. Signs are counted likewise. A percentage is null where the mean size is within the margin. Agreement between methods doesn't show that they're right.", "quantities": [{"quantity": "N 1s binding energy from the vacuum level, in eV", "methods_and_checks": ["Plane-wave PAW DFT in VASP 6.6.1, as the difference of total energies with and without a core hole, corrected on a surface for the hole's periodic images. Each functional takes the same structure, which r²SCAN+rVV10 in our DFT code relaxed, mostly from a learned potential's proposal. Each element's binding energies are tied to one measured line, so the functionals' agreement on their size shows little, and it's their changes between members that test them. The runs have a frozen core, and on our test molecules r²SCAN's 2p shifts of Al, Si, P and S were on average 6 to 7% larger than all-electron PySCF's, by up to 0.6 eV, and some metals' were off by as large a share or more. A small shift whose initial- and final-state parts nearly cancel can be off by a larger one. A member with unlike atoms of an element gives the sort that its note names. Unless the quantity names an element, that atom can be of another element from one member to the next, as the one that binds comes first. Outside metals each face has its own zero, its vacuum level, so a change of binding energy between faces includes that of their potentials, and spectra wouldn't show it as it stands. Members can differ in their site and coverage, and their own records have the known errors."], "members": [{"member": "NH3", "note": "1s of N bonded to 3 H", "r²SCAN": 405.52, "HSE06": 405.52, "RPBE": 405.52, "PBEsol": 405.52}, {"member": "MeNH2", "note": "1s of N bonded to 2 H and C", "r²SCAN": 405.1, "HSE06": 405.11, "RPBE": 405.08, "PBEsol": 405.15}, {"member": "EtNH2", "note": "1s of N bonded to 2 H and C", "r²SCAN": 404.86, "HSE06": 404.89, "RPBE": 404.83, "PBEsol": 404.91}, {"member": "iPrNH2", "note": "1s of N bonded to 2 H and C", "r²SCAN": 404.68, "HSE06": 404.69, "RPBE": 404.65, "PBEsol": 404.73}, {"member": "BuNH2", "note": "1s of N bonded to 2 H and C", "r²SCAN": 404.75, "HSE06": 404.79, "RPBE": 404.71, "PBEsol": 404.8}, {"member": "tBuNH2", "note": "1s of N bonded to 2 H and C", "r²SCAN": 404.53, "HSE06": 404.54, "RPBE": 404.49, "PBEsol": 404.58}, {"member": "aniline", "note": "1s of N bonded to 2 H and C", "r²SCAN": 405.28, "HSE06": 405.28, "RPBE": 405.2, "PBEsol": 405.31}], "agreement": {"margin": 0.1, "all methods": {"on_each_member's_sign": {"agree": 7, "disagree": 0}, "on_each_pair's_order": {"agree": 19, "disagree": 0, "too_close_to_tell": 2}}, "HSE06 against r²SCAN": {"on_each_member's_sign": {"agree": 7, "disagree": 0}, "on_each_pair's_order": {"agree": 19, "disagree": 0, "too_close_to_tell": 2}, "mean_difference": 0.0143, "mean_absolute_difference_as_percent_of_the_mean_size": 0.0, "mean_absolute_difference_in_changes_between_members_as_percent_of_their_mean_size": 4.0}, "RPBE against r²SCAN": {"on_each_member's_sign": {"agree": 7, "disagree": 0}, "on_each_pair's_order": {"agree": 20, "disagree": 0, "too_close_to_tell": 1}, "mean_difference": -0.0343, "mean_absolute_difference_as_percent_of_the_mean_size": 0.0, "mean_absolute_difference_in_changes_between_members_as_percent_of_their_mean_size": 6.4}, "PBEsol against r²SCAN": {"on_each_member's_sign": {"agree": 7, "disagree": 0}, "on_each_pair's_order": {"agree": 20, "disagree": 0, "too_close_to_tell": 1}, "mean_difference": 0.04, "mean_absolute_difference_as_percent_of_the_mean_size": 0.0, "mean_absolute_difference_in_changes_between_members_as_percent_of_their_mean_size": 4.2}}}, {"quantity": "C 1s binding energy from the vacuum level, in eV", "methods_and_checks": ["Plane-wave PAW DFT in VASP 6.6.1, as the difference of total energies with and without a core hole, corrected on a surface for the hole's periodic images. Each functional takes the same structure, which r²SCAN+rVV10 in our DFT code relaxed, mostly from a learned potential's proposal. Each element's binding energies are tied to one measured line, so the functionals' agreement on their size shows little, and it's their changes between members that test them. The runs have a frozen core, and on our test molecules r²SCAN's 2p shifts of Al, Si, P and S were on average 6 to 7% larger than all-electron PySCF's, by up to 0.6 eV, and some metals' were off by as large a share or more. A small shift whose initial- and final-state parts nearly cancel can be off by a larger one. A member with unlike atoms of an element gives the sort that its note names. Unless the quantity names an element, that atom can be of another element from one member to the next, as the one that binds comes first. Outside metals each face has its own zero, its vacuum level, so a change of binding energy between faces includes that of their potentials, and spectra wouldn't show it as it stands. Members can differ in their site and coverage, and their own records have the known errors."], "members": [{"member": "MeNH2", "note": "1s of C bonded to 3 H and N", "r²SCAN": 291.61, "HSE06": 291.62, "RPBE": 291.57, "PBEsol": 291.61}, {"member": "EtNH2", "note": "1s of C bonded to 3 H and C", "r²SCAN": 290.6, "HSE06": 290.61, "RPBE": 290.58, "PBEsol": 290.63}, {"member": "iPrNH2", "note": "1s of C bonded to 3 H and C", "r²SCAN": 290.44, "HSE06": 290.46, "RPBE": 290.42, "PBEsol": 290.48}, {"member": "BuNH2", "note": "1s of C bonded to 3 H and C", "r²SCAN": 290.55, "HSE06": 290.57, "RPBE": 290.51, "PBEsol": 290.58}, {"member": "tBuNH2", "note": "1s of C bonded to 3 H and C", "r²SCAN": 290.33, "HSE06": 290.34, "RPBE": 290.31, "PBEsol": 290.37}, {"member": "aniline", "note": "1s of C bonded to N and 2 C", "r²SCAN": 291.34, "HSE06": 291.41, "RPBE": 291.19, "PBEsol": 291.4}], "agreement": {"margin": 0.1, "all methods": {"on_each_member's_sign": {"agree": 6, "disagree": 0}, "on_each_pair's_order": {"agree": 13, "disagree": 0, "too_close_to_tell": 2}}, "HSE06 against r²SCAN": {"on_each_member's_sign": {"agree": 6, "disagree": 0}, "on_each_pair's_order": {"agree": 14, "disagree": 0, "too_close_to_tell": 1}, "mean_difference": 0.0233, "mean_absolute_difference_as_percent_of_the_mean_size": 0.0, "mean_absolute_difference_in_changes_between_members_as_percent_of_their_mean_size": 3.7}, "RPBE against r²SCAN": {"on_each_member's_sign": {"agree": 6, "disagree": 0}, "on_each_pair's_order": {"agree": 13, "disagree": 0, "too_close_to_tell": 2}, "mean_difference": -0.0483, "mean_absolute_difference_as_percent_of_the_mean_size": 0.0, "mean_absolute_difference_in_changes_between_members_as_percent_of_their_mean_size": 8.0}, "PBEsol against r²SCAN": {"on_each_member's_sign": {"agree": 6, "disagree": 0}, "on_each_pair's_order": {"agree": 13, "disagree": 0, "too_close_to_tell": 2}, "mean_difference": 0.0333, "mean_absolute_difference_as_percent_of_the_mean_size": 0.0, "mean_absolute_difference_in_changes_between_members_as_percent_of_their_mean_size": 3.7}}}]}